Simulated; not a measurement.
{"formula": "Zr5Pb3", "space_group": "P6_3/mcm", "property": "relaxed structure and ground state", "method": {"name": "rev-vdW-DF2", "program": "VASP 6.6.1", "in_general": "The crystal is relaxed with density functional theory in VASP, a plane-wave PAW code, using rev-vdW-DF2, a nonlocal van der Waals functional, with spin. DFT starts from a learned potential's guess (PET-MAD or PET-OMat) where that lies near the starting structure, and from the starting structure too where the guess goes far. A few collinear magnetic orders are tried wherever a moment survives, and the relaxation keeps the starting symmetry unless such an order lowers it. All this is at 0 K, for perfectly ordered crystals, without zero-point energy, spin–orbit coupling or a Hubbard U. VASP gives the energies, forces and stresses, and our own optimiser moves the atoms and the cell, with the stress corrected for the finite cutoff."}, "values": {"volume_Å3_per_atom": 23.38, "density_g_per_cm3": 9.57, "formation_energy_eV_per_atom": -0.278, "band_gap_eV": 0.0, "magnetic_order": "none"}, "structure": {"cell": {"a": 8.604, "c": 5.835}, "sites": [["Zr", "4d", "1/3", "2/3", 0], ["Zr", "6g", 0.2456, 0, 0.25], ["Pb", "6g", 0.609, 0, 0.25]], "relaxed_in": "rev-vdW-DF2", "starting_structure": "a measured one from the Crystallography Open Database", "before_relaxation": {"space_group": "P6_3/mcm", "cell": {"a": 8.529, "c": 5.852}, "sites": [["Zr", "4d", "1/3", "2/3", 0], ["Zr", "6g", 0.25, 0, 0.25], ["Pb", "6g", 0.61, 0, 0.25]]}}, "measured": ["Measured at an unlisted temperature: a = 8.529 Å and c = 5.852 Å (Monatshefte für Chemie 84, 169, 1953; COD 1522609). The relaxed volume is 1.5% larger. In the measured cell, the relaxed fractional coordinates put every atom within 0.04 Å of its measured place."], "notes_on_the_results": {"notes": ["Relaxed Zr₅Pb₃: space group P6_3/mcm, 16 atoms in the primitive cell, 23.38 Å³ per atom, 9.57 g/cm³", "Neighbours: Zr1 has 8 Zr (2 at 2.92 and 6 at 3.62 Å) and 6 Pb at 3.03 Å. Zr2 has 5 Pb (2 at 2.95, 1 at 3.13 and 2 at 3.17 Å) and 10 Zr (4 at 3.60, 4 at 3.62 and 2 at 3.66 Å). Pb has 9 Zr at 2.95 to 3.17 Å and 2 Pb at 3.47 Å.", "Formation energy: −0.278 eV per atom, from hcp Zr (space group P6_3/mmc) and fcc Pb (space group Fm-3m).", "Magnetism: no moments. No lower state came from starting with parallel spins. The first, coarse run had moments, which died in the relaxation.", "Band gap (rev-vdW-DF2): none, so it is a metal. The density of states at the Fermi level, averaged over about 0.1 eV, is 0.66 per eV per atom."]}, "run_times": {"this_calculation": ["VASP, rev-vdW-DF2 single point, 4 runs (16 atoms): from 93 s (96 k-points, light settings) to 2.6 min (175 k-points) on 32 vCPUs, summing to 8.5 min.", "The learned potential PET-OMat, finite-difference Hessian to precondition DFT's relaxation, 3 runs (16 atoms): 7 to 11 s each on 4 vCPUs (AMD EPYC), summing to 28 s.", "VASP, rev-vdW-DF2 relaxation, 3 runs (16 atoms, 3 steps): from 8.0 min (175 k-points) to 11 min (80 k-points, spin-polarised) on 32 vCPUs (AMD EPYC), summing to 30 min.", "VASP, rev-vdW-DF2 single point with band energies (16 atoms, 175 k-points, bands at 47 k-points): 6.8 min on 32 vCPUs (AMD EPYC).", "Together these used 24 vCPU-hours."]}}